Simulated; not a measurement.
{"formula": "CsAu(N3)4", "space_group": "C2/c", "property": "effective masses", "method": {"name": "r²SCAN without spin–orbit coupling or phonons, as the bare bands' conductivity masses, averaged over each edge's carriers at 300 K", "program": "The DFT code and BoltzTraP2 26.3.1"}, "notes": ["A carrier's mass is the harmonic mean over directions.", "The distance to the next band is the least at one k-point, among the states within 0.1 eV of the edge.", "A density-of-states mass gives the effective density of states at 300 K, and can lie under the conductivity mass where a band isn't parabolic.", "Spin–orbit coupling on its heavy atoms can change the masses markedly.", "Coordinates of k are in the reciprocal axes of the conventional cell.", "The remaining notes are on the crystal's structure and ground state.", "r²SCAN makes azides too stable beside N₂. So an azide can seem stable though the real one would release energy by giving off N₂.", "The gap in r²SCAN is typically 20 to 30% too narrow, by our tests."], "caution": "Some of these results are doubtful; see the notes after them.", "structure": {"cell": {"a": 10.355, "b": 11.045, "c": 8.45, "beta": 92.92}, "sites": [["Cs", "4e", 0, 0.0808, 0.25], ["Au", "4e", 0, 0.4895, 0.25], ["N", "8f", 0.0924, 0.1884, 0.6035], ["N", "8f", 0.1055, 0.2881, 0.6384], ["N", "8f", 0.1147, 0.3505, 0.175], ["N", "8f", 0.1328, 0.3917, 0.6714], ["N", "8f", 0.202, 0.1024, 0.9661], ["N", "8f", 0.2079, 0.3781, 0.1028]], "relaxed_in": "r²SCAN", "starting_structure": "a calculated one from the Materials Project"}, "values": {"electron_mass_mₑ": 4.7, "electron_masses_by_direction_mₑ": {"at 8° from [10−1]": 2.3, "along b": 6.5, "at 20° from [101]": 18}, "electron_density_of_states_mass_mₑ": 5.4, "effective_density_of_conduction_states_at_300_K_per_cm3": 3.2e+20, "conduction_bottom_at": "Γ", "distance_to_the_next_conduction_band_eV": 0.0, "hole_mass_mₑ": 14, "hole_masses_by_direction_mₑ": {"at 15° from [101]": 9.7, "along b": 14, "at 22° from c": 28}, "hole_density_of_states_mass_mₑ": 12, "effective_density_of_valence_states_at_300_K_per_cm3": 1.1e+21, "valence_top_at": "zone-boundary point k = (0, 1, 0)", "distance_to_the_next_valence_band_eV": 0.0}, "ground_state": {"method": "r²SCAN", "program": "dft", "energy_above_hull_meV_per_atom": 561, "magnetic_order": "none"}, "notes_on_the_results": {"on_the_method": {"known_error": "We have no test on bands as narrow as its electrons' and holes', whose masses depend strongly on the functional, and whose real carriers often hop as small polarons."}}, "run_times": {"this_property": ["r²SCAN single point with band energies, 5 runs (28 atoms, 24 k-points): from 9 s (bands at 42 k-points) to 60 s (bands at 320 k-points) on 16 vCPUs, summing to 2.8 min.", "BoltzTraP2, band interpolation and Boltzmann transport (28 atoms, 8 bands, 354 irreducible k-points): 5 s on 4 vCPUs (Intel Xeon).", "Together these used 45 vCPU-minutes."]}}